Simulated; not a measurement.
{"formula": "In7Sn3", "space_group": "C2/m", "property": "optical response and colour of a metal", "method": {"name": "r²SCAN", "program": "dft", "known_error": "In our tests on 21 metals, its reflectance near 633 nm missed the measured one by 4 percentage points in the median, but by 19 to 28 in copper, TiN and AuAl₂, and in an earlier test by 38 in VN."}, "notes": ["The spectrum is that of independent particles, without local fields or spin–orbit coupling. The free electrons' damping isn't calculated, but taken as 0.1 eV. The transitions between bands are smeared by 0.1 eV, and their lifetimes, which would smooth peaks and dips, are left out.", "A reflectance is a flat surface's at normal incidence, and the colour is that of its mirror reflection in daylight. They and ε are means over polarisations. The film is free-standing and has that mean ε, and the sunlight is AM1.5G. The sphere is far smaller than the wavelength, and a value for a range is a mean over photon energy.", "The lowest plasmon is taken as the first energy at which ε₁ rises through zero with an ε₂ under 2, or under 5 if that zero is sharp. The strongest peak of energy loss can lie far higher. Over 8 eV ε₁ often grazes zero, so the plasmon can be many eV wide, and another zero could have counted. Its energy hasn't been tested against measurement.", "The remaining notes are on the crystal's structure and ground state.", "r²SCAN puts grey tin, the reference for Sn, about 0.1 eV per atom too far below white tin, the metal (against the real difference in Mehl et al., arXiv:2010.07168). So a metal's formation energy can be about 0.1 eV too high for each Sn atom, as our fit to measured intermetallics also finds, with a wide scatter. That changes its energy above the hull only where elemental Sn is a competing phase."], "caution": "The crystal's structure or ground state is in some doubt; see the notes after the results.", "structure": {"cell": {"a": 18.284, "b": 4.365, "c": 7.18, "beta": 101.98}, "sites": [["In", "2a", 0, 0, 0], ["In", "4i", 0.1721, 0, 0.5249], ["In", "4i", 0.3675, 0, 0.7973], ["In", "4i", 0.4323, 0, 0.232], ["Sn", "2c", 0, 0, 0.5], ["Sn", "4i", 0.2636, 0, 0.1551]], "relaxed_in": "r²SCAN", "starting_structure": "a calculated one from the Alexandria database"}, "values": {"unscreened_plasma_energy_of_free_electrons_eV": 6.05, "least_unscreened_plasma_energy_over_polarisations_eV": 5.39, "polarisation_of_plasmon_and_onset": "in the direction in which the crystal conducts best", "lowest_plasmon_eV": 11.79, "interband_onset_eV": null, "reflectance_percent": {"450 nm": 80, "550 nm": 81, "633 nm": 82, "650 nm": 82}, "permittivity_at_633_nm": {"ε1": -31, "ε2": 22}, "interband_ε2": {"0.5 eV": 188, "0.75 eV": 133, "1 eV": 78, "1.25 eV": 50, "1.5 eV": 38, "2 eV": 21, "3 eV": 9.3, "5 eV": 1.8}, "plasmonic_quality_−ε1/ε2_at_633_nm": 1.4, "colour_CIELAB": {"L*": 92, "a*": 0, "b*": 1, "C*": 1}, "sunlight_absorbed_by_an_opaque_piece_percent": 17, "daylight_through_a_10_nm_film_percent": 15, "width_of_hyperbolic_range_eV": 0.0, "absorption_of_a_small_sphere_in_water_um2_per_um3": {"400 to 700 nm": 7.1, "700 to 1350 nm": 1.6}, "mean_interband_ε2_from_800_to_2500_nm": 91}, "ground_state": {"method": "r²SCAN", "program": "dft", "energy_above_hull_meV_per_atom": 74, "magnetic_order": "none"}, "notes_on_the_results": {"notes": ["The free electrons' plasma energy is 6.05 eV (6.4 nearly perpendicular to the ab plane, 6.3 along b and 5.4 at 5° from a). The plasmon is given for light polarised in the direction in which the crystal conducts best. With the transitions between bands, the lowest plasmon lies at 11.79 eV, where that polarisation's ε₁ rises through zero and ε₂, with the free electrons' part, is 0.15.", "For light polarised in the direction in which the crystal conducts best, the ε₂ of the transitions between bands is already over 1 at 0.3 eV, the lowest energy that is looked at, so no onset is given. A clear window, in which it stays under 1 just above the plasmon, is looked for only where the plasmon lies under 5 eV.", "At 633 nm, depending on the polarisation, the reflectance runs from 79 to 86%, a contrast of 7 points.", "The absorption of a small sphere of it in water has no strong, clear peak between 0.5 and 5 eV, but rises to 102 μm² per μm³ by 5 eV. The sphere's plasmon needs ε₁ near −3.5 and a small ε₂.", "The remaining notes are on the crystal's structure and ground state.", "The crystal's relaxation moved far from the starting structure."]}, "run_times": {"this_property": ["r²SCAN single point with independent-particle optics (10 atoms, 200 k-points, 77 empty bands): 39 min on 4 vCPUs (AMD EPYC)."]}}